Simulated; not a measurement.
{"step": "Al(hfac)I* → AlI* + hfac*", "abbreviations": {"hfac": "hexafluoroacetylacetonate, C5HO2F6"}, "face": "η₂-CuAl(001)", "about": "Part of a network of reactions for the thermal atomic layer deposition of CuAl on itself. The slab was cut from the crystal at rev-vdW-DF2's lattice (a = 12.064, b = 4.085, c = 6.914 Å), and is 11.3 Å thick, with its lowest 70% of atoms held and Al and Cu outermost. That cell is monoclinic, with β = 124.9°. In rev-vdW-DF2 it had the lowest surface energy of 43 endings of 6 low-index faces that aren't polar, each in its smallest cell, at chemical potentials midway between those of the film's equilibria with its two neighbouring solids. In rev-vdW-DF2's tests of this slab with Cl, CO and an adatom, a finer k-mesh than the energies' moved an energy of adsorption by up to 0.02 eV (1.6%), a wider cell (where the site was the same) by 0.01 eV (1.1%), and more held layers by 0.05 eV (3.6%), where the percentages are of those energies' mean size. The film is taken to be this form of the crystal, though it may grow in another, or be amorphous.", "method": "Plane-wave PAW DFT in our DFT code. rev-vdW-DF2 made the structures and vibrations, from starts that learned potentials proposed, and r²SCAN+rVV10, optB88-vdW and RPBE are single points on those structures. optB88-vdW is close kin to rev-vdW-DF2, so their agreement shows little, and RPBE has no dispersion, so it binds large fragments too weakly. A star marks what is adsorbed. Each fragment is alone in its cell on a clean face, where a film that grows is crowded and rough. Energies are electronic, with no zero-point energy unless they say so. The slab is Al72Cu66, with its lowest 96 atoms held, in a cell of 1.48 nm² by 30 Å, with a dipole correction. Its k-mesh is 2×2 shifted for structures and 3×3 shifted for energies, which are extrapolated from a Gaussian smearing of 0.2 eV. Each energy had a search for lower electronic states. rev-vdW-DF2's also tested for a magnet, and the other methods have spin only where it found one. Wavenumbers are with the slab held still, so by the reduced mass the stretch of a bond to one of its atoms is too low, by up to about half where that atom is much the lighter. Reactants and products are each at their lowest found, and apart, from runs that aren't among those timed here. Atoms count as bonded within 1.22 times the sum of their covalent radii plus 0.1 Å, and hollows of different stacking aren't told apart.", "search": "The learned potential PET-MAD began 32 scans, and refined the lowest, which it also tried at 24 other places. Another learned potential climbed from 32 copies of the lowest tops. DFT tried 1 of the lowest paths, and a lower one may exist. Moves between sites and conformers are taken to be faster than the step. One calculator jumped between all these structures, which is the likely cause of any warning on its trajectory's energy.", "known_errors": ["Against 15 barriers of small molecules on Ru, Rh, Ir and NiAl, derived from measurements (three are those of functionals that match molecular beams, one of them RPBE), the mean absolute error was 0.41 eV (46% of the mean size) in rev-vdW-DF2, 0.50 (55%) in r²SCAN+rVV10, 0.35 (39%) in optB88-vdW and 0.16 (18%) in RPBE. On average rev-vdW-DF2 put the 7 from the gas 0.56 eV (77%) too low, the 5 splittings on the surface 0.29 eV (31%) too low and the 3 recombinations 0.28 eV (22%) too high. In rev-vdW-DF2, 29 differences between them of over 0.2 eV (0.87 on average) were 58% off, and 86% had the right sign. So rev-vdW-DF2 missed our pass mark (0.2 eV and 25%, with differences under 50% off and 85% right in sign). RPBE met it. Trends between faces are barely tested. No measured case had a halogen, a precursor or a large ligand, or was on Mo or a silicide.", "In all 26 whole reactions that were checked against tabulated enthalpies (of metal halides, carbonyls and RuO₄), all four methods put the way from the gaseous precursor to the film too far uphill, by a mean 1.6 to 1.9 eV a molecule (47% to 57% of the mean size). Their spread doesn't show this error, and how it's shared among the steps is unknown.", "A random 162 steps were searched again on PET-MAD alone, about three times as hard and from another seed. In rev-vdW-DF2 its top was over 0.1 eV lower (about 14% of a typical barrier) in 24, and that much higher in 11. Only 10 of the lower ones were converged saddles that lead to the products, and those were at most 0.5 eV lower.", "As a test of the program alone, VASP made r²SCAN+rVV10 single points on the same structures for 1099 steps of smaller fragments without spin. Its barriers differed from our DFT code's by a mean 0.004 eV (0.6% of their mean size), and by at most 0.03."], "outcome": "The top is a saddle that was converged on DFT's forces, with a negative curvature along its mode. DFT relaxations from its two sides gave the structures before and after it. Those could stop at 0.05 eV/Å, so either may be a shelf and no true minimum.", "top_above_the_reactants_eV": {"rev-vdW-DF2": 1.64, "r²SCAN+rVV10": 1.97, "optB88-vdW": 1.6, "RPBE": 1.34, "range": "0.63 eV, 38% of their mean size (0.37 eV without RPBE)"}, "reaction_energy_eV": {"rev-vdW-DF2": 0.86, "r²SCAN+rVV10": 1.22, "optB88-vdW": 0.83, "RPBE": 0.72, "range": "0.50 eV, 55% of their mean size (0.39 eV without RPBE)", "signs": "agree"}, "rates": {"about": "By transition-state theory, at kT/h over the highest in free energy of the top and the two sides, with no tunnelling, diffusion or count of equivalent paths. Where two fragments meet, a constant is per site, and is to be multiplied by both coverages. The adsorbate's atoms vibrate harmonically on a rigid slab, with imaginary modes and those under 50 cm⁻¹ raised to that, which understates the entropy of what is loosely bound.", "°C": [200, 300, 400], "forward": {"rev-vdW-DF2_zero_point_change_to_the_top_eV": -0.04, "rev-vdW-DF2_prefactor_over_the_top_at_300_°C_per_s": "2.1e+13", "log10_rate_constant_per_s": {"rev-vdW-DF2": [-3.7, -0.7, 1.4], "r²SCAN+rVV10": [-7.3, -3.6, -1.1], "optB88-vdW": [-3.3, -0.3, 1.7], "RPBE": [-0.5, 1.9, 3.7], "range": [6.8, 5.5, 4.8], "range_without_RPBE": [4.0, 3.3, 2.8]}}, "backward": {"rev-vdW-DF2_zero_point_change_to_the_top_eV": 0.0, "rev-vdW-DF2_prefactor_over_the_top_at_300_°C_per_s": "3.6e+12", "log10_rate_constant_per_s": {"rev-vdW-DF2": [4.3, 5.8, 6.8], "r²SCAN+rVV10": [4.5, 5.9, 6.9], "optB88-vdW": [4.5, 5.9, 6.9], "RPBE": [6.0, 7.1, 7.9], "range": [1.7, 1.3, 1.1], "range_without_RPBE": [0.2, 0.1, 0.1]}}}, "in_rev-vdW-DF2": {"apart": {"Al(hfac)I*": "Al to 2 Al and 1 Cu; O to 1 Al (×2); C to 1 Al", "AlI*": "Al to 3 Al and 2 Cu; I to 1 Al", "hfac*": "O to 1 Al (×2); C to 1 Al"}, "along_the_path": {"before": {"eV_against_the_top_on_the_structures_mesh": -1.45, "parting_Al1–O3_Å": 1.9, "bonded": "Al to 1 Al and 1 Cu; O to 1 Al (×2); C to 1 Al"}, "top": {"eV_against_the_top_on_the_structures_mesh": 0.0, "parting_Al1–O3_Å": 3.74, "bonded": "Al to 2 Al and 1 Cu; O to 1 Al (×2); C to 1 Al"}, "after": {"eV_against_the_top_on_the_structures_mesh": -0.06, "parting_Al1–O3_Å": 4.6, "bonded": "Al to 2 Al and 2 Cu; O to 1 Al (×2); C to 1 Al"}}, "at_the_top": {"bonds_to_the_slab_Å": {"Al1–Cu(s)": [2.38], "Al1–Al(s)": [2.57, 3.0], "O3–Al(s)": [1.78], "C7–Al(s)": [2.13], "O8–Al(s)": [1.75]}, "own_bonds_Å": {"Al1–I2": 2.49, "O3–C4": 1.35, "C4–C5": 1.36, "C5–C7": 1.49, "C7–O8": 1.4, "C7–C9": 1.52, "C9–F10": 1.4, "C9–F11": 1.35, "C9–F12": 1.36, "C4–C13": 1.52, "C13–F14": 1.35, "C13–F15": 1.35, "C13–F16": 1.38}, "bader_charge_e": -2.14, "bader_charges_e": {"Al1": 0.95, "I2": -0.68, "O3": -1.35, "C4": 0.59, "C5": -0.04, "C7": 0.09, "O8": -1.31, "C9": 1.66, "F10": -0.67, "F11": -0.62, "F12": -0.64, "C13": 1.7, "F14": -0.63, "F15": -0.62, "F16": -0.65}, "work_function_eV": {"clean": 4.1, "with_it": 5.11}, "d_band_centre_of_the_bonded_atoms_when_clean_eV": -3.42, "largest_move_of_a_slab_atom_Å": 0.44, "wavenumbers_cm-1": "8i 16 26 36 42 52 60 63 78 92 97 128 147 158 208 227 260 294 299 338 357 377 406 470 482 500 509 549 602 614 660 682 717 779 831 877 934 998 1013 1056 1089 1112 1144 1172 1239 1332 1595 3101", "structure_Å": "Al1 0.00 0.00 2.10; I2 -0.62 -0.54 4.46; O3 2.93 2.31 1.93; C4 3.25 3.38 2.69; C5 2.62 4.58 2.76; H6 3.06 5.32 3.43; C7 1.38 5.00 2.05; O8 0.52 3.93 1.76; C9 0.62 6.00 2.92; F10 -0.51 6.51 2.28; F11 0.16 5.48 4.08; F12 1.39 7.08 3.24; C13 4.42 3.10 3.61; F14 4.77 4.15 4.38; F15 4.17 2.05 4.42; F16 5.55 2.75 2.89; Al(s) 1.46 -0.66 0.08; Cu(s) -0.76 0.87 0.01; Al(s) -1.44 -1.56 -0.02; Al(s) 3.42 2.23 0.22; Al(s) 2.08 5.97 0.28; Al(s) 0.06 3.27 0.20"}}, "notes": ["Whatever has over nine atoms other than H is in a wider cell than the rest. Each energy is taken against its own cell's clean slab."], "run_times": ["a search for a fragment's poses with the learned potential PET-MAD (154 atoms): 1,629 s on 16 vCPUs (AMD EPYC).", "a search for a step's saddles with the learned potential PET-MAD (154 atoms): 3,548 s on 16 vCPUs (Intel Xeon).", "rev-vdW-DF2 search for a saddle and its ends in our DFT code, with the learned potential PET-MAD choosing the steps, 2 runs (154 atoms): 589 to 1,252 s each on 16 vCPUs (AMD EPYC).", "rev-vdW-DF2 relaxation of a slab in our DFT code (138 atoms): 83 s on 16 vCPUs (AMD EPYC).", "rev-vdW-DF2 single point on a slab in our DFT code, with a search for lower electronic states, 3 runs (138 to 154 atoms): 58 to 1,159 s each on 16 vCPUs (AMD EPYC, Intel Xeon).", "r²SCAN+rVV10 single point on a slab in our DFT code, with a search for lower electronic states, 2 runs (138 to 154 atoms): 311 to 360 s each on 16 vCPUs (AMD EPYC).", "optB88-vdW single point on a slab in our DFT code, with a search for lower electronic states, 2 runs (138 to 154 atoms): 154 to 238 s each on 16 vCPUs (Intel Xeon).", "RPBE single point on a slab in our DFT code, with a search for lower electronic states, 2 runs (138 to 154 atoms): 101 to 166 s each on 16 vCPUs (AMD EPYC, Intel Xeon).", "searches for saddles and their ends with a learned potential, and not DFT (154 atoms): 39 s on one shared H100.", "rev-vdW-DF2 force constants of an adsorbate by finite differences in our DFT code, 3 runs (154 atoms): 1,122 to 3,577 s each on 16 vCPUs (AMD EPYC, Intel Xeon)."]}